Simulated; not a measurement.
{"formula": "BaSr3S4", "space_group": "P4/mmm", "property": "spin–orbit splittings at the band edges", "method": {"name": "r²SCAN with spin–orbit coupling", "program": "dft", "known_error": "In our tests on 11 semiconductors with no atom heavier than tellurium, r²SCAN's split-off energies were typically 5% under the measured ones (in Carrier and Wei, arXiv:cond-mat/0403409), while its gaps are usually too narrow, and its spin splittings have had only one test against measurement (Sakano et al., arXiv:1205.3005)."}, "notes": ["The bands, and so the gap, were made self-consistent with spin–orbit coupling, with no atom moved.", "The crystal has an inversion, which with time reversal keeps every level twofold, so no band's spins are split.", "The remaining notes are on the crystal's structure and ground state.", "The gap in r²SCAN+rVV10 is typically 20 to 30% too narrow, by our tests."], "caution": "Some of these results are doubtful; see the notes after them.", "structure": {"cell": {"a": 4.333, "c": 12.228}, "sites": [["Ba", "1a", 0, 0, 0], ["Sr", "1b", 0, 0, 0.5], ["Sr", "2h", 0.5, 0.5, 0.2544], ["S", "1c", 0.5, 0.5, 0], ["S", "1d", 0.5, 0.5, 0.5], ["S", "2g", 0, 0, 0.2568]], "relaxed_in": "r²SCAN+rVV10", "starting_structure": "a calculated one from the Open Quantum Materials Database"}, "values": {"r²SCAN_gap_without_the_coupling_eV": 2.71, "r²SCAN_gap_with_the_coupling_eV": 2.66, "valence_top_at": "Γ", "conduction_bottom_at": "Γ", "valence_spin_splitting_meV": 0, "valence_spin_splitting_coefficient_α_eV_Å": 0, "conduction_spin_splitting_meV": 0, "conduction_spin_splitting_coefficient_α_eV_Å": 0}, "ground_state": {"method": "r²SCAN+rVV10", "program": "dft", "energy_above_hull_meV_per_atom": 23, "magnetic_order": "none"}, "notes_on_the_results": {"notes": ["Without the coupling, the valence edge at Γ has three levels within 33 meV. With it, the second pair of levels there lies 41 meV lower than the first, and the third 158 meV lower. The closest fit to one threefold level has a split-off energy of 135 meV. That doesn't count as a value, since without the coupling another level lies only 143 meV beyond them, and may be among those pairs.", "Without the coupling, the conduction edge isn't a threefold level that lies clear of the other bands, so it gets no split-off energy.", "The remaining notes are on the crystal's structure and ground state.", "Another structure of this formula, one from Alexandria in space group Cmmm, lies 7 meV per atom below the crystal."]}, "run_times": {"this_property": ["r²SCAN single point, 2 runs (8 atoms): 6 s (36 k-points) and 9 s (243 k-points) on 4 vCPUs (AMD EPYC).", "r²SCAN single point with band energies, 4 runs (8 atoms, 36 k-points): from 7 s (bands at 10 k-points) to 10 s (bands at 40 k-points) on 4 vCPUs (AMD EPYC), summing to 31 s.", "r²SCAN+SOC single point with band energies (8 atoms, 36 k-points, with a search for the band edges over many further k-points): 10 s on 16 vCPUs (AMD EPYC).", "Together these used 5.7 vCPU-minutes."]}}